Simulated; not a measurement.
{"formula": "BaSnO3", "space_group": "R-3m", "property": "band gap", "method": {"name": "HSE06, without phonons or spin–orbit coupling, but for the values that name the coupling", "program": "dft", "known_error": "In our tests on 31 oxides and halides of Zn, Cd, Ga, In, Ge, Sn or Sb, HSE06's gap was nearly always narrower than the measured one, by 0.55 eV on average."}, "notes": ["The change that spin–orbit coupling makes to the gap is from HSE06 made self-consistent with it.", "Coordinates of k are in the reciprocal axes of the conventional cell."], "structure": {"cell": {"a": 5.927, "c": 22.816}, "sites": [["Ba", "3a", 0, 0, 0], ["Ba", "6c", 0, 0, 0.2131], ["Sn", "3b", 0, 0, 0.5], ["Sn", "6c", 0, 0, 0.3797], ["O", "9e", 0.5, 0, 0], ["O", "18h", 0.1545, 0.8455, 0.5584]], "relaxed_in": "r²SCAN", "starting_structure": "a calculated one from the Open Quantum Materials Database"}, "values": {"band_gap_eV": 3.99, "gap_type": "indirect", "valence_top_at": "zone-boundary point k = (0, 0, 1.5)", "conduction_bottom_at": "Γ", "least_direct_gap_eV": 4.1, "least_direct_gap_at": "Γ", "band_gap_with_spin_orbit_eV": 3.97, "least_direct_gap_with_spin_orbit_eV": 4.09}, "measured": ["Measured on BaSnO3 (perovskite, Pm-3m): band gap 3.1 eV.", "Measured on BaSnO3 (perovskite, Pm-3m): band gap 3.0 eV (approximate).", "Measured on BaSnO3 (Pm-3m): band gap 3.0 eV.", "Measured on BaSnO3 (cubic perovskite, Pm-3m): smallest direct gap 3.1 eV (single crystal, optical transmission).", "Measured on BaSnO3 (cubic perovskite, Pm-3m): smallest direct gap 3.57 eV (single crystal, 300 K, STEM-EELS)."], "ground_state": {"method": "r²SCAN", "program": "dft", "energy_above_hull_meV_per_atom": 114, "band_gap_eV": 3.06, "band_gap_with_spin_orbit_eV": 3.06, "magnetic_order": "none"}, "notes_on_the_results": {"notes": ["The remaining notes are on the crystal's structure and ground state.", "The crystal lies 114 meV per atom above another structure of this formula, a measured one (COD 1538370) in space group Pm-3m."]}, "run_times": {"this_property": ["HSE06 single point with band energies, 2 runs (15 atoms, 25 k-points): 9 s (bands at 1 k-point) and 12 s (bands at 3 k-points) on 16 vCPUs (AMD EPYC).", "HSE06+SOC single point with band energies (15 atoms, 25 k-points, bands at 1 k-point): 75 s on 16 vCPUs (AMD EPYC).", "Together these used 26 vCPU-minutes."]}}